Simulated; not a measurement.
{"formula": "Fe2Pd3Cu3", "space_group": "Immm", "property": "magnetic ground state among collinear orders", "method": {"name": "r²SCAN", "program": "dft", "known_error": "On metals of V to Ni other than oxides and halides in our tests, it told rightly whether a magnet has a net moment or is an antiferromagnet in 82 of 96, made strong magnets' net moments 14% too large on average, and gave moments to 13 of 22 that have no magnetic order. Its competing phases and elements may have used any of our builds. Put on one zero, their energies agreed within 0.13 meV per atom in nine of ten, but about one magnetic run in fifty ended in another state."}, "notes": ["The moments are spins alone, and a site's is that within a sphere whose radius is about 0.4 of its atom's shortest bond.", "A label such as Pd1 counts that element's sites, in the structure's order.", "Moments that are too large can reverse the polarisation's sign, as they do in iron.", "r²SCAN puts the magnetic metals Cr, Fe and Co too low in energy beside many of their compounds, so one that has been made can seem unstable, most of all where that element is among its competing phases.", "In our tests r²SCAN made most magnetic metals' net moments too large, a few by over half. A weak moment can be several times too large, and even a large one may not be real."], "caution": "Some of these results are doubtful; see the notes after them.", "structure": {"cell": {"a": 3.539, "b": 3.818, "c": 15.436}, "sites": [["Fe", "4i", 0, 0, 0.251], ["Pd", "2a", 0, 0, 0], ["Pd", "4j", 0.5, 0, 0.3711], ["Cu", "2c", 0.5, 0.5, 0], ["Cu", "4j", 0.5, 0, 0.1271]], "relaxed_in": "r²SCAN", "starting_structure": "a calculated one from the Alexandria database"}, "values": {"magnetic_order": "ferromagnetic", "kind_of_order_is_decided_in_this_method": true, "net_moment_μB_per_formula_unit": 6.6, "magnetisation_T": 0.74, "site_moments_μB": {"Fe": 3.14, "Pd1": 0.05, "Pd2": 0.2, "Cu2": 0.06}, "spin_polarisation_at_fermi_level_percent": -44, "list_of_orders": [{"order": "parallel spins", "energy_meV_per_magnetic_atom": 0}, {"order": "spins opposed in none of the Fe–Fe pairs at 2.60 Å and all at 7.69 Å", "energy_meV_per_magnetic_atom": 9.3}, {"order": "spins opposed in 1/4 of the Fe–Fe pairs at 2.60 Å and none at 7.69 Å", "energy_meV_per_magnetic_atom": 106}, {"order": "spins opposed in 1/4 of the Fe–Fe pairs at 2.60 Å and all at 7.69 Å", "energy_meV_per_magnetic_atom": 115}, {"order": "spins opposed in all of the Fe–Fe pairs at 2.60 Å and none at 7.69 Å", "energy_meV_per_magnetic_atom": 294}]}, "ground_state": {"method": "r²SCAN", "program": "dft", "energy_above_hull_meV_per_atom": 62}, "notes_on_the_results": {"notes": ["By their coarse meshes of k-points, the list's energies can be several meV off.", "The polarisation is averaged over about 0.1 eV, and is negative since it favours the minority spin.", "This is the lowest state found from 13 collinear starts. The list's distances and energies, per Fe, are from rougher runs with fewer k-points, on the structure relaxed from parallel spins. With the two compared states relaxed and with the full k-points, the best other state lies 9.6 meV per Fe higher. The list leaves out further states, from +150 up."]}}